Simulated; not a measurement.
{"formula": "C8H6BrN", "space_group": "P-1", "property": "band gap", "method": {"name": "HSE06, without phonons or spin–orbit coupling, but for the values that name the coupling", "program": "dft", "known_error": "In our tests on crystals of molecules or rare-gas atoms, HSE06's gap was 2 to 4.6 eV narrower than our G₀W₀'s and 3.8 narrower than one measured band gap, though 0.3 above one edge of absorption."}, "notes": ["HSE06's band edges were sought on its k-mesh, at points where the ground state's bands lie at or near their edges, and where its own levels pointed to a narrower gap. So a place that symmetry doesn't fix is usually taken from those bands, and is only rough.", "Coordinates of k are in the reciprocal axes of the conventional cell."], "caution": "The crystal's structure or ground state is in some doubt; see the notes after the results.", "structure": {"cell": {"a": 7.144, "b": 7.736, "c": 8.005, "alpha": 74.05, "beta": 62.63, "gamma": 96.87}, "sites": [["C", "2i", 0.1132, 0.2617, 0.4567], ["C", "2i", 0.1564, 0.2529, 0.1297], ["C", "2i", 0.1732, 0.358, 0.2418], ["C", "2i", 0.2108, 0.3399, 0.9316], ["C", "2i", 0.2452, 0.5537, 0.1507], ["C", "2i", 0.2827, 0.5364, 0.8397], ["C", "2i", 0.2977, 0.6416, 0.9527], ["C", "2i", 0.3385, 0.6234, 0.636], ["H", "2i", -0.0627, 0.1865, 0.5505], ["H", "2i", 0.1014, 0.1009, 0.1985], ["H", "2i", 0.1483, 0.3621, 0.5183], ["H", "2i", 0.2038, 0.1588, 0.4673], ["H", "2i", 0.2003, 0.2584, 0.8442], ["H", "2i", 0.2633, 0.6368, 0.2343], ["N", "2i", 0.3837, 0.6891, 0.469], ["Br", "2i", 0.3931, 0.9066, 0.8313]], "relaxed_in": "r²SCAN+rVV10", "starting_structure": "a measured one from the Crystallography Open Database"}, "values": {"band_gap_eV": 4.41, "gap_type": "indirect", "valence_top_at": "zone-boundary point k = (0.5, 0, 0)", "conduction_bottom_at": "Γ", "least_direct_gap_eV": 4.53, "least_direct_gap_at": "near k = (0.08, −0.12, 0.1)", "band_gap_with_spin_orbit_eV": 4.4}, "ground_state": {"method": "r²SCAN+rVV10", "program": "dft", "energy_above_hull_meV_per_atom": 311, "band_gap_eV": 3.64, "magnetic_order": "none"}, "notes_on_the_results": {"notes": ["The gap with spin–orbit coupling is HSE06's, less the 0.01 eV that the coupling takes from the gap in r²SCAN on this structure.", "The remaining notes are on the crystal's structure and ground state.", "The crystal's relaxation moved far from the starting structure.", "Its volume ends 8% smaller than in the measured structure from which it began. The calculation leaves out thermal and zero-point expansion."]}, "run_times": {"this_property": ["HSE06 single point with band energies (32 atoms, 18 k-points, bands at 7 k-points): 19 s on 16 vCPUs (AMD EPYC).", "r²SCAN single point, 2 runs (32 atoms): 5 s (36 k-points) and 8 s (140 k-points) on 16 vCPUs (AMD EPYC).", "r²SCAN single point with band energies, 3 runs (32 atoms, 36 k-points): from 6 s (bands at 44 k-points) to 9 s (bands at 125 k-points) on 16 vCPUs (AMD EPYC), summing to 21 s.", "r²SCAN+SOC single point with band energies (32 atoms, 36 k-points, with a search for the band edges over many further k-points): 18 s on 16 vCPUs (AMD EPYC).", "Together these used 19 vCPU-minutes.", "Of these, the runs added for a study of the band edges with spin–orbit coupling (methods run: r²SCAN, r²SCAN+SOC) used 14 vCPU-minutes.", "A calculation may also rest on runs that weren't added for it."]}}